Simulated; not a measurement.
{"film": "amorphous In–Ga oxide (In:Ga = 1:5)", "defect": "one H in an oxygen vacancy", "method": "Plane-wave PAW DFT in VASP 6.6.1, with the potentials In_d, Ga_d_GW, Zn, O and H, at 450 eV, in a periodic amorphous cell of about 72 metal atoms, made self-consistent at the one k-point (¼, ¼, ¼). Each run begins with a rough one in PBEsol, which in a charged cell gives a BRMIX warning, as it starts from neutral atoms. Every run is a single point at a structure that r²SCAN relaxed in our DFT code, in a cell that a learned potential had quenched. A defect's structure is a minimum from a search about one site. It needn't be the lowest there, nor its charge the stable one. The cell has one defect for about 100 O, and a uniform background cancels any charge. Its O are matched to the perfect film's by the least movement, which also names any vacant site, and a distance from the defect is from the nearest of that site and its H. r²SCAN and LAK are meta-GGAs, and HSE06 is a screened hybrid. A shift is a core electron's binding energy, as XPS sees it, less its element's mean in the perfect cell. An initial-state shift has no hole, and is that of the depth of r²SCAN's 1s level, for the metals too. A shift with the hole comes from the cost in total energy of taking an electron from one atom's O 1s, In 3d, Ga 2p or Zn 2p shell and out of the cell, while the valence electrons relax, without spin, and the atoms and the other core electrons are held. That cost less the 1s level's depth is set against its mean over eight O, or two atoms of that metal, drawn at random from the perfect cell, and the difference is added to the initial-state shift. A defect's cell is aligned with the perfect one on the levels of the half of the atoms that lie furthest from the defect. The atoms described are any hydroxyl's O, the nearest metal to any H on metal and, where electrons are trapped, the nearby metal or pair of metals whose spheres gain most s electrons in r²SCAN. Beside an H, those must also match the metals that hold the electrons in our DFT code. If that leaves no O or no metal, the most changed one is added, which is that within 4 Å whose 1s level the defect moves most, up or down. In, Ga and Zn count as bonded to O within 2.65, 2.35 and 2.5 Å, and to H within 2.45, 2.2 and 2.25, and H to O within 1.3.", "film's_making": "The film is modelled by 8 cubic, periodic and stoichiometric cells of 180 atoms, with no surface and no hydrogen of their own. A learned potential cooled each from a melt, at 10 K/ps from 1,900 to 700 K, at no pressure. r²SCAN relaxed the cells to zero pressure, though a cube keeps a shear stress of about 1 GPa, and aged them: it put a vacancy (neutral, and +2) or a proton at each O, or a hydride beside each metal atom, relaxed, undid that and relaxed again, and kept any form that was over 0.04 eV lower with no O–O or metal–metal bond. A wider search can still find lower ones. A sputtered or ALD film isn't made so, and its structure may differ.", "known_errors": "An initial-state shift can have the wrong sign beside a defect: in our first 450 or so defects, r²SCAN's hole added 0.4 to 1.0 eV at a hydroxyl, and took 0.3 to 1.0 eV from a metal with trapped electrons, 0.2 ± 0.1 from a hydride's metal and 0.1 ± 0.2 from an O beside a vacancy. Beside a charged defect that was alone, with no free carriers, the shifts would be roughly 0.2 eV higher for each positive charge and lower for each negative one, which can be 100% of them, and that isn't added. The few drawn atoms leave the zero of the shifts with a hole unsure by about 0.04 eV, or 8% of a shift of 0.5 eV. In five defects' cells, a cutoff of 600 eV or four k-points moved r²SCAN's shifts by at most 0.01 eV, or 2% of their mean size. Between gases, such shifts were within about 5% of those of PySCF with all electrons, though each metal had only two or three gases. No larger cell was tried, and no second code has repeated a film.", "lab_check": "Against hydroxyls' measured O 1s shifts in eight crystalline hydroxides and oxyhydroxides, r²SCAN's were 14% (0.16 eV) off on average, mostly too small, which passes our bar of 25%. LAK's and HSE06's were 12% off. In amorphous InGaZnO₄, ZnGa₂O₄ and ZnAl₂O₄, seven separations of O 1s from a metal's line, less the same in that metal's own oxide, were 92% (0.23 eV) off in r²SCAN, which misses that bar, though the sources themselves scatter by 0.1 to 0.3 eV. The shifts of metal–metal bonds in GaSe and InSe had the right sign and were 33% too small, but are too few for a test. No shift at a vacancy or a hydride was checked.", "series": "XPS shifts: single H atoms in oxygen vacancies in amorphous In–Ga oxide (In:Ga = 1:5)", "cell": {"name": "cell 3, site 167", "atoms_with_no_defect": "In12 Ga60 O108", "side_Å": 13.06, "film's_density_g/cm³": 5.5}, "charge": "+1", "hydrogen_is": "H on metal", "metals_about_the_vacant_site_in_the_perfect_film": "Ga3", "atoms_within_4_Å_of_the_defect_or_described_below,_by_their_numbers_in_this_cell,_xyz_in_Å": "the vacant site: 0.38 0.14 -0.12; H 179: 0.00 0.00 0.00; Ga 42: 0.71 -1.01 1.11; Ga 52: -1.54 0.00 -0.89; Ga 35: 2.39 0.93 -0.63; O 158: 0.95 2.16 -1.11; O 89: 2.39 -0.23 1.06; O 169: -2.30 -1.13 0.61; O 149: -1.29 -1.55 -1.90; O 98: 0.36 -2.73 0.55; O 124: -0.32 -0.99 2.69; O 175: -2.51 1.42 -0.18; O 141: 2.84 -0.71 -1.46; O 72: -0.33 2.54 1.60; O 93: -1.31 1.09 -2.53; O 135: 0.86 -0.17 -3.32; O 166: 2.78 2.37 0.54; Ga 32: -2.19 -0.73 2.45; Ga 17: -0.04 2.45 -2.59; Ga 65: -0.38 -3.20 -1.19; Ga 25: -2.11 2.30 1.43; O 96: 1.12 -2.75 -2.28; In 2: 1.08 3.70 0.46; Ga 69: 2.23 -1.41 -3.08; Ga 28: -0.69 -1.12 -3.59; O 102: -2.87 1.01 2.57", "about_this_form": ["This form is a minimum in r²SCAN, but not in HSE06. Relaxing it in HSE06 in our DFT code led to another structure, with a move of 0.9 Å and a formation energy about 0.1 eV lower. All values here, HSE06's included, are at r²SCAN's structure."], "atoms": [{"line": "O 1s of atom 89", "is": "the most changed O within 4 Å", "neighbours_(and_how_many_O_each_metal_has)": "Ga at 1.85 Å (3 O), Ga at 1.92 Å (4 O), Ga at 2.05 Å (5 O)", "from_the_defect_Å": 2.36, "in_the_perfect_film": "Ga at 1.79 Å (4 O), Ga at 1.80 Å (4 O)", "moved_from_there_Å": 0.5, "initial-state_shift_in_r²SCAN_eV": 0.5, "of_which_the_change_from_the_perfect_film_eV": 1.29, "shift_with_the_hole_eV": {"r²SCAN": 0.34, "LAK": 0.36, "HSE06": 0.36}}, {"line": "Ga 2p of atom 42", "is": "the nearest metal to an H on metal", "neighbours": "O at 1.84, 1.85 and 1.88 Å; H at 1.66 Å; nearest metal Ga at 3.10 Å", "from_the_defect_Å": 1.66, "in_the_perfect_film": "O at 1.79, 1.85, 1.86 and 1.91 Å; nearest metal Ga at 3.04 Å", "moved_from_there_Å": 0.17, "initial-state_shift_in_r²SCAN_eV": 0.87, "of_which_the_change_from_the_perfect_film_eV": 1.01, "shift_with_the_hole_eV": {"r²SCAN": 0.73, "LAK": 0.7, "HSE06": 0.77}}], "other_atoms_within_4_Å": {"columns": "the atom (and its neighbours), its distance from the defect in Å, its initial-state shift in r²SCAN, and the change in that from the perfect film, in eV", "rows": ["Ga 52 (4 O and 1 H, was 5 O) 1.78 0.65 0.62", "Ga 35 (5 O) 2.21 0.43 0.25", "O 158 (InGa2) 2.32 0.08 0.50", "O 169 (Ga3) 2.63 0.13 0.28", "O 149 (Ga3) 2.77 0.28 0.22", "O 98 (Ga3) 2.81 0.45 0.27", "O 124 (Ga3) 2.88 0.88 0.32", "O 175 (Ga3) 2.89 0.29 0.14", "O 141 (Ga3) 2.92 -0.06 0.16", "O 72 (In2Ga) 3.02 -0.34 0.20", "O 93 (InGa2) 3.05 -0.07 0.22", "O 135 (Ga3) 3.25 -0.23 -0.07", "O 166 (In2Ga2) 3.34 -0.15 0.05", "Ga 32 (4 O) 3.37 0.37 0.17", "Ga 17 (4 O) 3.41 -0.11 0.35", "Ga 65 (5 O) 3.43 0.18 0.06", "Ga 25 (4 O) 3.44 -0.19 0.09", "O 96 (Ga3) 3.68 -0.50 -0.01", "In 2 (6 O) 3.68 -0.05 0.32", "Ga 69 (5 O) 3.82 -0.21 0.00", "Ga 28 (4 O) 3.82 0.07 0.01", "O 102 (Ga3) 3.98 0.44 0.03"]}, "initial-state_shifts_in_r²SCAN_of_the_cell's_107_O": {"mean_change_from_the_perfect_film_of_the_14_within_4_Å_eV": 0.26, "greatest_eV": {"here": 0.93, "at_the_same_sites_in_the_perfect_film": 0.94}, "number_over_+0.8_eV": {"here": 3, "at_the_same_sites_in_the_perfect_film": 2}}, "rough_addition_to_the_shifts_beside_the_defect_if_it_were_alone,_with_no_background_or_free_carriers,_as_a_point_charge_in_the_film's_calculated_static_permittivity_eV": 0.22, "mean_seconds_for_one_hole_on_16_vCPUs,_with_the_last_two_starting_from_r²SCAN's_orbitals": {"the start in PBEsol": 322, "r²SCAN": 436, "LAK": 550, "HSE06": 3245}, "run_times": ["r²SCAN ground state, with core levels and field gradients, in VASP, 2 runs (180 atoms): 468 to 642 s each on 16 vCPUs (AMD EPYC, Intel Xeon).", "single points with a core hole in r²SCAN, then LAK, then HSE06, in VASP, 2 runs (180 atoms): 3,580 to 5,530 s each on 16 vCPUs (AMD EPYC, Intel Xeon).", "LAK ground state, with core levels and field gradients, in VASP (180 atoms): 730 s on 16 vCPUs (Intel Xeon).", "HSE06 ground state, with core levels and field gradients, in VASP (180 atoms): 2,858 s on 16 vCPUs (Intel Xeon)."]}